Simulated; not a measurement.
{"formula": "Ca6MgZn5", "space_group": "Cmmm", "property": "electric field gradients and quadrupole couplings", "method": {"name": "r²SCAN", "program": "dft", "known_error": "In our tests on 74 crystals, 83 quadrupole couplings of various elements lay typically 10% from the measured ones, and within 25% four times in five, though small ones can be far off."}, "caution": "Some of these results are doubtful; see the notes after them.", "values": {"sites": null}, "structure": {"cell": {"a": 5.219, "b": 15.711, "c": 7.443}, "sites": [["Ca", "4k", 0, 0, 0.2649], ["Ca", "8n", 0, 0.3282, 0.2547], ["Mg", "2b", 0.5, 0, 0], ["Zn", "2c", 0.5, 0, 0.5], ["Zn", "4i", 0, 0.1548, 0], ["Zn", "4j", 0, 0.1667, 0.5]], "relaxed_in": "r²SCAN", "starting_structure": "a calculated one from the Alexandria database"}, "ground_state": {"method": "r²SCAN", "program": "dft", "energy_above_hull_meV_per_atom": 33, "magnetic_order": "none"}, "notes_on_the_results": {"notes": ["The gradients are for atoms at rest. Vzz is the tensor's principal value of largest size, in 10²¹ V/m², and η its asymmetry. C_Q is the size of eQVzz/h, for ⁶⁷Zn, which has spin 5/2 and Q = +122 mb (Stone, IAEA, INDC(NDS)-0833, 2021). A site's number counts its element's sites in the structure's order. None is given as a value, since a gradient at Zn didn't settle.", "At Zn1, Vzz = −1.18 along c and η = 0.38, so ⁶⁷Zn has C_Q = 3.48 MHz and its highest NQR line at 1.02 MHz. A coarser mesh of k-points changes it by 8%.", "At Zn2, Vzz = −0.67 along a and η = 0.21, so ⁶⁷Zn has C_Q = 1.99 MHz and its highest NQR line at 0.590 MHz. A coarser mesh of k-points changes it by 19%.", "The gradient at Zn3 didn't settle, since its Vzz of about +0.30 changes by 0.10 on a coarser mesh of k-points.", "Vzz at other sites: Ca1 −0.19, Ca2 +0.35, Mg +0.22.", "At another element's site that isn't called unsure, a coarser mesh of k-points may change the gradient by up to a quarter, or by 0.04 × 10²¹ V/m² where it is small."]}, "run_times": {"this_property": ["r²SCAN single point with electric field gradients, 2 runs (12 atoms): 12 s (320 k-points) and 23 s (576 k-points) on 16 vCPUs (AMD EPYC)."]}}